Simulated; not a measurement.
{"formula": "Ca3Sc2Si3O12", "space_group": "Ia-3d", "property": "band gap", "method": {"name": "HSE06, without phonons or spin–orbit coupling, but for the values that name the coupling", "program": "dft"}, "values": {"band_gap_eV": 6.04, "gap_type": "direct", "valence_top_at": "Γ", "conduction_bottom_at": "Γ", "least_direct_gap_eV": 6.04, "band_gap_with_spin_orbit_eV": 6.04}, "structure": {"cell": {"a": 12.242}, "sites": [["Ca", "24c", 0.125, 0, 0.25], ["Sc", "16a", 0, 0, 0], ["Si", "24d", 0.375, 0, 0.25], ["O", "96h", 0.0402, 0.0504, 0.6586]], "relaxed_in": "r²SCAN", "starting_structure": "a measured one from the Crystallography Open Database"}, "ground_state": {"method": "r²SCAN", "program": "dft", "energy_above_hull_meV_per_atom": 0, "band_gap_eV": 4.77, "magnetic_order": "none"}, "notes_on_the_results": {"notes": ["Spin–orbit coupling doesn't change the gap in r²SCAN on this structure, and so is taken not to change HSE06's."], "on_the_method": {"known_error": "In our tests on 19 crystals other than halides to which it gave over 6 eV, HSE06 missed the measured gap, mostly an edge of absorption, by 0.65 eV on average, and was usually too narrow."}}, "run_times": {"this_property": ["HSE06 single point with band energies (80 atoms, 2×2×2 k-mesh, bands at 1 k-point): 50 s on 32 vCPUs (AMD EPYC).", "r²SCAN+SOC single point with band energies (80 atoms, 3×3×3 k-mesh, with a search for the band edges over many further k-points): 74 s on 16 vCPUs (AMD EPYC).", "Together these used 46 vCPU-minutes.", "Of these, the runs added for a study of the band edges with spin–orbit coupling (methods run: r²SCAN+SOC) used 20 vCPU-minutes.", "A calculation may also rest on runs that weren't added for it."]}}